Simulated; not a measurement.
{"formula": "Sc14HfNb", "space_group": "Amm2", "property": "relaxed structure and formation energy", "method": {"name": "r²SCAN", "program": "dft", "known_error": "On alloys and other crystals with few anions or none in our tests, it missed measured formation enthalpies by 0.05 eV per atom and volumes by 1.5% on average. Its competing phases and elements may have used any of our builds. Put on one zero, their energies agreed within 0.13 meV per atom in nine of ten, but about one magnetic run in fifty ended in another state."}, "notes": ["A learned potential took the relaxation's first steps, and DFT finished it. No distortion of lower symmetry was looked for, except any that an order of spins or orbitals brings, so the crystal may be unstable against one.", "The values with spin–orbit coupling rest on a further run, with no atom moved and the spins started along c. All the others leave it out.", "The hull is built from a list of measured and predicted phases of these elements, in the same method. Most of those were relaxed by a learned potential and then loosely by DFT, which in a few left the potential's cell as it was.", "In our tests the cohesive energies of 22 transition metals missed by 0.4 eV per atom on average, and a compound carries its elements' errors in proportion.", "The states at the Fermi level are averaged over about 0.1 eV.", "A label such as Sc1 counts that element's sites, in the structure's order.", "Our list of phases has no other structure of this formula, so none was compared.", "r²SCAN can give a metal moments that are too large, or that the real one lacks, and can choose the wrong order."], "values": {"formation_energy_eV_per_atom": 0.07, "energy_above_hull_meV_per_atom": 70, "cohesive_energy_eV_per_atom": 4.25, "band_gap_eV": 0.0, "states_at_fermi_level_per_eV_per_atom": 1.02, "unenhanced_sommerfeld_coefficient_mJ_per_K2_per_mol_of_atoms": 2.41, "density_g_per_cm3": 3.87, "volume_Å3_per_atom": 24.14, "magnetic_order": "ferrimagnetic", "kind_of_order_is_decided_in_this_method": true, "net_moment_μB_per_formula_unit": 5.81, "formation_energy_with_spin_orbit_eV_per_atom": 0.069, "band_gap_with_spin_orbit_eV": 0.0, "states_at_fermi_level_with_spin_orbit_per_eV_per_atom": 1.04, "dimensions_of_bonding": 3, "is_polar": true, "nearest_neighbours_Å": {"Sc–Nb": 3.11, "Sc–Hf": 3.14, "Sc–Sc": 3.14}, "neighbours": {"Sc1, Sc2 and Sc5": "12 Sc at 3.23 to 3.34 Å [anticuboctahedron]", "Sc3": "1 Hf at 3.15 Å and 11 Sc at 3.20 to 3.32 Å [cuboctahedron]", "Sc4": "1 Nb at 3.11 Å and 11 Sc at 3.17 to 3.35 Å [cuboctahedron]", "Sc6": "8 Sc at 3.14 to 3.25 Å, 2 Nb at 3.26 and 3.28 Å and 2 Hf at 3.27 Å [anticuboctahedron]", "Sc7": "1 Nb at 3.12 Å, 1 Hf at 3.14 Å and 10 Sc at 3.14 to 3.35 Å [cuboctahedron]", "Hf": "10 Sc (4 at 3.14, 2 at 3.15 and 4 at 3.27 Å) and 2 Nb at 3.24 Å [anticuboctahedron]", "Nb": "10 Sc at 3.11 to 3.28 Å and 2 Hf at 3.24 Å [anticuboctahedron]"}, "lowest_mixture_of_other_formulas": [{"formula": "Sc", "share_of_atoms": 0.863}, {"formula": "ScHf5", "space_group": "P-62m", "share_of_atoms": 0.075, "formation_energy_eV_per_atom": -0.006, "structure_is_from": "the Materials Project"}, {"formula": "Nb", "share_of_atoms": 0.062}], "energy_above_that_mixture_meV_per_atom": 70}, "structure": {"cell": {"a": 10.481, "b": 6.487, "c": 11.361}, "sites": [["Sc", "2a", 0, 0, 0], ["Sc", "2a", 0, 0, 0.4993], ["Sc", "4c", 0.2555, 0, 0.6686], ["Sc", "4c", 0.2591, 0, 0.1701], ["Sc", "4d", 0, 0.2491, 0.2507], ["Sc", "4e", 0.5, 0.2498, 0.5793], ["Sc", "8f", 0.2607, 0.2479, 0.4128], ["Hf", "2b", 0.5, 0, 0.8296], ["Nb", "2b", 0.5, 0, 0.3301]], "relaxed_in": "r²SCAN", "before_relaxation": {"source": "a calculated one from the Alexandria database", "space_group": "Amm2", "cell": {"a": 10.385, "b": 6.455, "c": 11.317}, "sites": [["Sc", "2a", 0, 0, 0], ["Sc", "2a", 0, 0, 0.4993], ["Sc", "4c", 0.2521, 0, 0.6681], ["Sc", "4c", 0.2579, 0, 0.1697], ["Sc", "4d", 0, 0.249, 0.2505], ["Sc", "4e", 0.5, 0.249, 0.579], ["Sc", "8f", 0.2596, 0.2477, 0.4122], ["Hf", "2b", 0.5, 0, 0.8285], ["Nb", "2b", 0.5, 0, 0.3298]]}}, "notes_on_the_results": {"notes": ["The formation energy is relative to hcp Sc (ferromagnetic in r²SCAN, unlike the real metal; the moments lower that metal by about 40 meV per Sc atom), hcp Hf and bcc Nb."]}, "run_times": {"relaxation_and_ground_state": ["The learned potential PET-MAD, first guess at the structure, which DFT may not use (16 atoms): 14 s on 4 vCPUs (AMD EPYC).", "r²SCAN single point (16 atoms, 24 k-points, spin-polarised): 1.7 min on 4 vCPUs (AMD EPYC).", "r²SCAN relaxation (16 atoms, 108 k-points, spin-polarised, 4 steps): 57 s on 16 vCPUs (AMD EPYC).", "r²SCAN single point (16 atoms, 108 k-points, light settings): 25 s on 4 vCPUs (AMD EPYC).", "r²SCAN single point, 66 runs (spin-polarised): from 19 s (16 atoms, 108 k-points, light settings) to 2.9 min (32 atoms, 54 k-points, light settings) on 16 vCPUs, summing to 50 min.", "r²SCAN single point with band energies (16 atoms, 600 k-points, bands at 123 k-points, spin-polarised): 2.3 min on 16 vCPUs (AMD EPYC).", "r²SCAN single point with density of states (16 atoms, 75 k-points, 600-point k-mesh for the density of states, spin-polarised): 84 s on 16 vCPUs (Intel Xeon).", "r²SCAN+SOC single point with density of states (16 atoms, 75 k-points, 600-point k-mesh for the density of states): 3.1 min on 16 vCPUs (AMD EPYC).", "Together these used 16 vCPU-hours."]}}